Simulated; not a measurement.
{"formula": "Al6C3N2", "space_group": "R-3m", "property": "Seebeck coefficient against doping and temperature", "of": {"carriers": "electrons"}, "method": {"name": "Boltzmann equation at a constant relaxation time, on HSE06's bands with spin–orbit coupling", "program": "The DFT code and BoltzTraP2 26.3.1", "known_error": "In our tests on five undoped semimetals at 300 K, it had the wrong sign in two, and missed the measured coefficients by 8 to 79 μV/K, while it gave another, Fe₂VAl, a false gap of about 1 eV. In later tests with the DFT code on ScAs and WSi₂, whose bands overlap by over 1 eV, it had the right signs, and missed their small coefficients by up to 7 μV/K. In our tests on 16 doped crystals with gaps under 1 eV in r²SCAN, it missed 66 measured coefficients by 20 μV/K in the median, and nine in ten by under 70. Our tests had bands that were fitted to HSE06's levels at fewer k-points. Our checks add no k-points between the lines that a note describes, so a value can occasionally be off by several times what they show, above all where many bands cross near an edge, as in a supercell."}, "notes": ["The undoped values hang on the gap, and the coefficient above all on the assumption that electrons and holes have the same relaxation time. At 300 K they hold only for a perfect crystal, since a real one's defects can outnumber so few carriers.", "Each mass is that of one parabolic band with as many electrons and the same conductivity or Seebeck coefficient. Those are of the electrons alone, and count the undoped crystal's own among them.", "While one sign of carrier conducts, the coefficient depends on how the relaxation time changes with energy, and not on its length. The second set of values has scattering in proportion to the density of states, which in doped crystals missed measurements by more, nearly always falling short, and sometimes had the wrong sign.", "The highest power factor is sought among the dopings of 10¹⁷ to 10²¹ per cm³ that give the coefficient the carriers' own sign, and leave the Fermi level within 0.5 eV of the gap.", "Doping only moves the Fermi level in the static crystal's bands, which is crude at 10²¹ per cm³. Phonon drag and polarons are left out, and whether the crystal can be so doped or so heated isn't calculated."], "caution": "Some of these results are doubtful; see the notes after them.", "values": {"net_doping_per_cm3": [1e+18, 1e+19, 1e+20, 1e+21], "seebeck_coefficient_microvolt_per_K": {"300 K": [-544, -347, -150, -21], "600 K": [-279, -346, -208, -42], "900 K": [-186, -211, -225, -62]}, "seebeck_coefficient_with_scattering_by_density_of_states_microvolt_per_K": {"300 K": [-542, -344, -148, -17], "600 K": [-369, -367, -204, -35], "900 K": [-265, -272, -226, -53]}, "seebeck_coefficient_by_axis_microvolt_per_K": {"a": {"300 K": [-544, -347, -150, -21], "600 K": [-279, -346, -208, -42], "900 K": [-186, -211, -225, -62]}, "c": {"300 K": [-530, -333, -143, -23], "600 K": [-429, -379, -205, -47], "900 K": [-322, -316, -236, -71]}}, "conductivity_over_relaxation_time_1e18_per_ohm_m_s": {"300 K": [0.065, 0.65, 6.4, 56], "600 K": [0.43, 0.8, 6.2, 55], "900 K": [2.1, 2.4, 6.5, 54]}, "conductivity_over_relaxation_time_by_axis_1e18_per_ohm_m_s": {"a": {"300 K": [0.097, 0.97, 9.6, 83], "600 K": [0.65, 1.2, 9.4, 82], "900 K": [3.2, 3.5, 9.8, 81]}, "c": {"300 K": [0.00025, 0.0025, 0.023, 0.2], "600 K": [0.0013, 0.0028, 0.022, 0.2], "900 K": [0.0062, 0.0072, 0.023, 0.2]}}, "undoped_seebeck_coefficient_microvolt_per_K": {"300 K": -490, "600 K": -257, "900 K": -182}, "undoped_seebeck_coefficient_with_scattering_by_density_of_states_microvolt_per_K": {"300 K": -658, "600 K": -361, "900 K": -264}, "undoped_seebeck_coefficient_by_axis_microvolt_per_K": {"a": {"300 K": -489, "600 K": -257, "900 K": -182}, "c": {"300 K": null, "600 K": -433, "900 K": -322}}, "undoped_conductivity_over_relaxation_time_1e18_per_ohm_m_s": {"300 K": 0.0043, "600 K": 0.41, "900 K": 2.1}, "undoped_conductivity_over_relaxation_time_by_axis_1e18_per_ohm_m_s": {"a": {"300 K": 0.0064, "600 K": 0.61, "900 K": 3.2}, "c": {"300 K": 1.4e-05, "600 K": 0.0012, "900 K": 0.0061}}, "undoped_carriers_of_each_sign_per_cm3": {"300 K": 5.4e+16, "600 K": 5.1e+18, "900 K": 2.7e+19}, "fermi_level_above_the_conduction_band_bottom_eV": {"300 K": [-0.11, -0.05, 0.03, 0.32], "600 K": [-0.17, -0.13, 0.0, 0.32], "900 K": [-0.16, -0.15, -0.04, 0.31]}, "conductivity_mass_in_electron_masses": {"300 K": [0.43, 0.44, 0.44, 0.51], "600 K": [0.45, 0.45, 0.45, 0.51], "900 K": [0.46, 0.46, 0.47, 0.52]}, "seebeck_mass_in_electron_masses": {"300 K": [1.5, 1.5, 1.3, 0.69], "600 K": [1.2, 1.2, 1.1, 0.7], "900 K": [1.0, 1.0, 0.99, 0.7]}, "highest_power_factor_over_relaxation_time_1e10_W_per_m_K2_s": {"300 K": 15, "600 K": 28, "900 K": 40}, "doping_at_that_power_factor_per_cm3": {"300 K": 8e+19, "600 K": 2e+20, "900 K": 3e+20}, "seebeck_coefficient_at_that_power_factor_microvolt_per_K": {"300 K": -170, "600 K": -169, "900 K": -162}, "gap_of_these_bands_eV": 0.4}, "structure": {"cell": {"a": 3.257, "c": 40.257}, "sites": [["Al", "6c", 0, 0, 0.0873], ["Al", "6c", 0, 0, 0.1893], ["Al", "6c", 0, 0, 0.3087], ["C", "3a", 0, 0, 0], ["C", "6c", 0, 0, 0.1349], ["N", "6c", 0, 0, 0.2636]], "relaxed_in": "r²SCAN", "starting_structure": "a measured one from the Crystallography Open Database"}, "ground_state": {"method": "r²SCAN", "program": "dft", "energy_above_hull_meV_per_atom": 101, "magnetic_order": "none"}, "notes_on_the_results": {"notes": ["HSE06's levels were calculated at every k-point. A rough fit to them, from r²SCAN's bands, served only to choose the first of those k-points.", "The bands have a gap of 0.40 eV, against next to no gap or overlap in r²SCAN with spin–orbit coupling.", "The sums count the calculated bands' states within 1.2 eV of the band edges, with BoltzTraP2's limit on the Fermi function's argument (fd._FD_XMAX) set to 60. For the second set, our script finds the mean squared velocity at each energy in bins of 0.005 meV, on up to eight randomly shifted k-meshes.", "BoltzTraP2 interpolated the bands from 1,580 k-points that symmetry leaves distinct, and misses further points near the edges by about 1 meV. The crystal's lattice planes lie up to 13.4 Å apart, so each k-point near a band edge was put on a line of 16 across the zone, at right angles to those planes. As a check, the sums were repeated with lines of half as many, and with a Fourier series that is smoother from one line to the next, each time with other random shifts. That changes the given tables of Seebeck coefficients and conductivities by 4% or less, with a coefficient's size taken as at least 86 μV/K and at most 500. Any that it changes by over 5%, or doesn't give, is null, as is an axis's coefficient wherever its conductivity is. So is any mass or power factor that rests on one, or itself changes by over 10%, or whose best doping isn't settled.", "If the real crystal has a gap, even HSE06 may leave it too narrow or closed, since the structure was relaxed without one, which can move the bonds that set it.", "The undoped crystal's own electrons and holes change the coefficient by 10 μV/K or more up to 10¹⁹ per cm³ at 600 K and up to 10²⁰ at 900 K, and the second set's often at heavier doping and lower temperature too. Those values hang on the gap, and on giving electrons and holes the same relaxation time.", "The values without an axis are for grains of all orientations side by side. It can conduct under 5% as well along c as it does at best, so the coefficient there is of little use, and a few carriers of the other sign can set it.", "The remaining notes are on the crystal's structure and ground state.", "The ground state's bands, in r²SCAN, touch or overlap only slightly, and that functional can close a real gap."]}, "run_times": {"this_property": ["r²SCAN+SOC single point with band energies, 4 runs (11 atoms, 484 k-points): from 10 s (bands at 40 k-points) to 16 s (bands at 146 k-points) on 16 vCPUs (AMD EPYC), summing to 48 s.", "Gaussian-process model of a hybrid's correction to the bands, 3 runs: 1 to 2 s each on 4 vCPUs (AMD EPYC), summing to 4 s.", "HSE06+SOC single point with band energies, 8 runs (11 atoms, 64 k-points, light settings): from 43 s (bands at 20 k-points) to 12 min (bands at 320 k-points) on 16 vCPUs, summing to 39 min.", "BoltzTraP2, band interpolation and Boltzmann transport, 3 runs (11 atoms, 5 bands): from 12 s (808 irreducible k-points) to 48 s (1,580 irreducible k-points) on 4 vCPUs (AMD EPYC), summing to 87 s.", "Together these used 11 vCPU-hours."]}}